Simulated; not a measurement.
{"step": "Al(CH3)3Cl* → Al(CH3)2Cl* + CH3*", "face": "η₂-CuAl(001)", "about": "Part of a network of reactions for the thermal atomic layer deposition of CuAl on itself. The slab was cut from the crystal at rev-vdW-DF2's lattice (a = 12.064, b = 4.085, c = 6.914 Å), and is 11.3 Å thick, with its lowest 70% of atoms held and Al and Cu outermost. That cell is monoclinic, with β = 124.9°. In rev-vdW-DF2 it had the lowest surface energy of 43 endings of 6 low-index faces that aren't polar, each in its smallest cell, at chemical potentials midway between those of the film's equilibria with its two neighbouring solids. In rev-vdW-DF2's tests of this slab with Cl, CO and an adatom, a finer k-mesh than the energies' moved an energy of adsorption by up to 0.02 eV (1.6%), a wider cell (where the site was the same) by 0.01 eV (1.1%), and more held layers by 0.05 eV (3.6%), where the percentages are of those energies' mean size. The film is taken to be this form of the crystal, though it may grow in another, or be amorphous.", "method": "Plane-wave PAW DFT in our DFT code. rev-vdW-DF2 made the structures and vibrations, from starts that learned potentials proposed, and r²SCAN+rVV10, optB88-vdW and RPBE are single points on those structures. optB88-vdW is close kin to rev-vdW-DF2, so their agreement shows little, and RPBE has no dispersion, so it binds large fragments too weakly. A star marks what is adsorbed. Each fragment is alone in its cell on a clean face, where a film that grows is crowded and rough. Energies are electronic, with no zero-point energy unless they say so. The slab is Al60Cu55, with its lowest 80 atoms held, in a cell of 1.23 nm² by 30 Å, with a dipole correction. Its k-mesh is 2×2 shifted for structures and 3×3 shifted for energies, which are extrapolated from a Gaussian smearing of 0.2 eV. Each energy had a search for lower electronic states. rev-vdW-DF2's also tested for a magnet, and the other methods have spin only where it found one. Wavenumbers are with the slab held still, so by the reduced mass the stretch of a bond to one of its atoms is too low, by up to about half where that atom is much the lighter. Reactants and products are each at their lowest found, and apart, from runs that aren't among those timed here. For a metal complex that any cycle doses, a whole silane, H2, O2, O3 and N2O, that is only among the forms in which it lands from the gas. Atoms count as bonded within 1.22 times the sum of their covalent radii plus 0.1 Å, and hollows of different stacking aren't told apart.", "search": "The learned potential PET-MAD began 18 scans and 40 guesses with the bonds half made, and refined the lowest, which it also tried at 24 other places. Another learned potential climbed from 32 copies of the lowest tops. DFT tried 2 of the lowest paths, and a lower one may exist. Moves between sites and conformers are taken to be faster than the step. One calculator jumped between all these structures, which is the likely cause of any warning on its trajectory's energy.", "known_errors": ["Against 15 barriers of small molecules on Ru, Rh, Ir and NiAl, derived from measurements (three are those of functionals that match molecular beams, one of them RPBE), the mean absolute error was 0.41 eV (46% of the mean size) in rev-vdW-DF2, 0.50 (55%) in r²SCAN+rVV10, 0.35 (39%) in optB88-vdW and 0.16 (18%) in RPBE. On average rev-vdW-DF2 put the 7 from the gas 0.56 eV (77%) too low, the 5 splittings on the surface 0.29 eV (31%) too low and the 3 recombinations 0.28 eV (22%) too high. In rev-vdW-DF2, 29 differences between them of over 0.2 eV (0.87 on average) were 58% off, and 86% had the right sign. So rev-vdW-DF2 missed our pass mark (0.2 eV and 25%, with differences under 50% off and 85% right in sign). RPBE met it. Trends between faces are barely tested. No measured case had a halogen, a precursor or a large ligand, or was on Mo or a silicide.", "In all 26 whole reactions that were checked against tabulated enthalpies (of metal halides, carbonyls and RuO₄), all four methods put the way from the gaseous precursor to the film too far uphill, by a mean 1.6 to 1.9 eV a molecule (47% to 57% of the mean size). Their spread doesn't show this error, and how it's shared among the steps is unknown.", "A random 162 steps were searched again on PET-MAD alone, about three times as hard and from another seed. In rev-vdW-DF2 its top was over 0.1 eV lower (about 14% of a typical barrier) in 24, and that much higher in 11. Only 10 of the lower ones were converged saddles that lead to the products, and those were at most 0.5 eV lower.", "As a test of the program alone, VASP made r²SCAN+rVV10 single points on the same structures for 1099 steps of smaller fragments without spin. Its barriers differed from our DFT code's by a mean 0.004 eV (0.6% of their mean size), and by at most 0.03."], "outcome": "The top is a saddle that was converged on DFT's forces, with a negative curvature along its mode. DFT relaxations from its two sides gave the structures before and after it. Those could stop at 0.05 eV/Å, so either may be a shelf and no true minimum. The Al–C distance is already 2.71 Å in the minimum before this saddle, which is past what counts as a bond. DFT also followed that first stretch, and its top lies 0.07 eV lower in rev-vdW-DF2, though that is no converged saddle.", "top_above_the_reactants_eV": {"rev-vdW-DF2": 0.1, "r²SCAN+rVV10": 0.09, "optB88-vdW": 0.14, "RPBE": 0.39, "range": "0.30 eV, 167% of their mean size (0.05 eV without RPBE)"}, "reaction_energy_eV": {"rev-vdW-DF2": -0.71, "r²SCAN+rVV10": -0.74, "optB88-vdW": -0.67, "RPBE": -0.62, "range": "0.12 eV, 18% of their mean size (0.07 eV without RPBE)", "signs": "agree"}, "rates": {"about": "By transition-state theory, at kT/h over the highest in free energy of the top and the two sides, with no tunnelling, diffusion or count of equivalent paths. Where two fragments meet, a constant is per site, and is to be multiplied by both coverages. The adsorbate's atoms vibrate harmonically on a rigid slab, with imaginary modes and those under 50 cm⁻¹ raised to that, which understates the entropy of what is loosely bound.", "°C": [200, 300, 400], "forward": {"rev-vdW-DF2_zero_point_change_to_the_top_eV": -0.01, "rev-vdW-DF2_prefactor_over_the_top_at_300_°C_per_s": "4.1e+11", "log10_rate_constant_per_s": {"rev-vdW-DF2": [10.7, 10.8, 11.0], "r²SCAN+rVV10": [10.7, 10.9, 11.0], "optB88-vdW": [10.2, 10.5, 10.6], "RPBE": [7.6, 8.3, 8.8], "range": [3.1, 2.6, 2.2], "range_without_RPBE": [0.5, 0.4, 0.4]}}, "backward": {"rev-vdW-DF2_zero_point_change_to_the_top_eV": 0.01, "rev-vdW-DF2_prefactor_over_the_top_at_300_°C_per_s": "6.8e+11", "log10_rate_constant_per_s": {"rev-vdW-DF2": [3.1, 4.6, 5.7], "r²SCAN+rVV10": [2.8, 4.3, 5.4], "optB88-vdW": [3.0, 4.6, 5.6], "RPBE": [0.9, 2.8, 4.2], "range": [2.2, 1.8, 1.5], "range_without_RPBE": [0.3, 0.3, 0.3]}}}, "in_rev-vdW-DF2": {"apart": {"Al(CH3)3Cl*": "C to 1 Al; Cl to 1 Al", "Al(CH3)2Cl*": "Al to 2 Al and 1 Cu; C to 1 Al; Cl to 1 Al", "CH3*": "C to 1 Al"}, "along_the_path": {"before": {"eV_against_the_top_on_the_structures_mesh": -0.07, "parting_Al1–C2_Å": 2.71, "bonded": "Al to 3 Al and 2 Cu; C to 1 Al (×2); Cl to 1 Al"}, "top": {"eV_against_the_top_on_the_structures_mesh": 0.0, "parting_Al1–C2_Å": 2.83, "bonded": "Al to 2 Al and 1 Cu; C to 1 Al (×2); Cl to 1 Al"}, "after": {"eV_against_the_top_on_the_structures_mesh": -0.34, "parting_Al1–C2_Å": 3.22, "bonded": "Al to 1 Al and 1 Cu; C to 1 Al (×2); Cl to 1 Al"}}, "at_the_top": {"bonds_to_the_slab_Å": {"Al1–Cu(s)": [2.48], "Al1–Al(s)": [2.85, 2.88], "C2–Al(s)": [2.04], "C6–Al(s)": [2.07], "Cl14–Al(s)": [2.33]}, "own_bonds_Å": {"Al1–C10": 1.97, "Al1–Cl14": 2.39}, "bader_charge_e": -1.24, "bader_charges_e": {"Al1": 1.84, "C2": -0.71, "C6": -0.76, "C10": -0.69, "Cl14": -0.88}, "work_function_eV": {"clean": 4.09, "with_it": 4.12}, "d_band_centre_of_the_bonded_atoms_when_clean_eV": -3.45, "largest_move_of_a_slab_atom_Å": 0.56, "wavenumbers_cm-1": "113i 73 82 85 104 114 122 131 184 191 202 226 236 273 303 401 428 581 605 613 619 639 660 685 1173 1179 1229 1357 1379 1382 1397 1403 1416 2878 2909 2929 2932 2983 2994 3003 3025 3031", "structure_Å": "Al1 0.00 0.00 2.08; C2 2.68 -0.91 2.18; H3 2.36 -0.21 2.97; H4 3.74 -0.67 1.98; H5 2.64 -1.92 2.61; C6 1.40 2.12 2.33; H7 2.48 2.18 2.55; H8 1.03 1.44 3.13; H9 0.93 3.08 2.61; C10 -0.13 -0.82 3.86; H11 0.22 -0.17 4.68; H12 -1.19 -1.05 4.04; H13 0.43 -1.76 3.92; Cl14 -1.73 1.64 2.31; Cu(s) -0.67 -1.27 0.05; Al(s) -1.82 0.99 0.07; Al(s) 1.92 -1.11 0.30; Al(s) 1.52 2.41 0.29"}}, "notes": ["Past the top further bonds part, to give Al(CH3)Cl* + 2 CH3*, so the path doesn't end at the equation's products, and any backward rate follows only from detailed balance."], "run_times": ["a search for a fragment's poses with the learned potential PET-MAD (129 atoms): 1,496 s on 16 vCPUs (Intel Xeon).", "a search for a step's saddles with the learned potential PET-MAD (129 atoms): 1,727 s on 16 vCPUs (Intel Xeon).", "rev-vdW-DF2 search for a saddle and its ends in our DFT code, with the learned potential PET-MAD choosing the steps, 2 runs (129 atoms): 577 to 1,161 s each on 16 vCPUs (AMD EPYC).", "rev-vdW-DF2 relaxation of a slab in our DFT code (115 atoms): 109 s on 16 vCPUs (Intel Xeon).", "rev-vdW-DF2 single point on a slab in our DFT code, with a search for lower electronic states, 3 runs (115 to 129 atoms): 36 to 521 s each on 16 vCPUs (AMD EPYC).", "r²SCAN+rVV10 single point on a slab in our DFT code, with a search for lower electronic states, 2 runs (115 to 129 atoms): 228 to 513 s each on 16 vCPUs (AMD EPYC, Intel Xeon).", "optB88-vdW single point on a slab in our DFT code, with a search for lower electronic states, 2 runs (115 to 129 atoms): 103 to 135 s each on 16 vCPUs (AMD EPYC, Intel Xeon).", "RPBE single point on a slab in our DFT code, with a search for lower electronic states, 2 runs (115 to 129 atoms): 67 to 85 s each on 16 vCPUs (AMD EPYC).", "searches for saddles and their ends with a learned potential, and not DFT (129 atoms): 36 s on one shared H100.", "rev-vdW-DF2 force constants of an adsorbate by finite differences in our DFT code, 3 runs (129 atoms): 504 to 1,641 s each on 16 vCPUs (AMD EPYC, Intel Xeon)."]}